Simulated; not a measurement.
{"formula": "TiO2", "space_group": "Pbca", "property": "point defect", "of": {"defect": "F on O's site", "site": ["O", "8c", 0.1829, 0.5103, 0.3511]}, "method": {"name": "r²SCAN supercell at one k-point, searched from several starting structures in PBEsol, relaxed in VASP, given its energies by single points in our DFT code, corrected for its size, and set against HSE06's band edges", "program": "VASP 6.6.1 for the supercells' structures, with our DFT code for their energies, our DFT code for the band edges and the permittivity, and pydefect 0.10.1 for the correction", "known_error": "Twenty donors' levels were 0.15 eV from measured ones on average, but the seven deeper than 0.1 eV were 0.4 off and the worst 1.4; formation energies were 0.5 eV off for Schottky and Frenkel pairs, nearly all in halides, and a like calculation of neutral oxygen vacancies was 0.8 eV off. All those tests but the oxygen vacancies' had VASP's energies for the supercells, and not our DFT code's. The cells weren't relaxed again in our DFT code, which would usually change the energies only slightly."}, "notes": ["Charges from +1 to −1 were calculated, in a supercell of 96 atoms whose images lie 10.7 Å apart. There, at one mean-value k-point, away from Γ, VASP relaxed nine defect structures with PBEsol, and then, with r²SCAN, the best at each charge that the defect held. A relaxation stops, often at its first step in the second functional, once it is predicted to gain under 4 meV more in the first or 8 meV in the second, and that gain is counted. One that runs out of steps may have up to 50 meV left. The size correction (after Kumagai and Oba) uses a static permittivity of 51 to 78 by axis. Of two sites it is on the one that is lowest at a charge of +1, by 0.04 eV in PBEsol. Its other charges were started only there, and on another site its levels may differ.", "Only the nearest neighbours are listed, so longer bonds may be left out. In such a compound of Ti, HSE06's gap may be too wide as well as too narrow, and the levels' depths err with it. The edges' error also passes into the formation energies of charged states, and of those with a shallow or localised carrier.", "The remaining notes are on the crystal's structure and ground state.", "The gap in r²SCAN is typically 20 to 30% too narrow, by our tests."], "caution": "Some of these results are doubtful; see the notes after them.", "structure": {"cell": {"a": 5.135, "b": 9.189, "c": 5.454}, "sites": [["Ti", "8c", 0.1382, 0.129, 0.0944], ["O", "8c", 0.0353, 0.7302, 0.11], ["O", "8c", 0.1829, 0.5103, 0.3511]], "relaxed_in": "r²SCAN", "starting_structure": "a measured one from the Crystallography Open Database"}, "values": {"host_band_gap_eV": 3.87, "stable_charges": [1, 0], "further_charges_may_be_stable": true, "transition_levels": [{"charges": "+1/0", "above_valence_band_eV": null, "below_conduction_band_eV": null}], "formation_energy_with_fermi_level_at_valence_band_top_eV": {"+1": -3.46, "0": null}, "formation_energy_with_fermi_level_in_mid_gap_eV": -1.53, "growth_for_these_energies": {"favours_the_defect": "most", "chemical_potentials_from_elements_at_0_K_eV": {"F": -4.31, "O": -3.92}, "in_equilibrium_with": ["solid Ti₃O₅F (structure by analogy)"]}, "unpaired_electrons": {"+1": 0, "0": 1}}, "ground_state": {"method": "r²SCAN", "program": "our DFT code", "energy_above_hull_meV_per_atom": 0, "magnetic_order": "none"}, "notes_on_the_results": {"notes": ["Aligned by the mean electrostatic potential, HSE06's valence-band top lies 0.63 eV below r²SCAN's, and its conduction-band bottom 0.51 eV above r²SCAN's, whose gap is 2.72 eV with the supercell's settings. Unless it is said below, a deep level stays put while those edges move, so its depth changes by that edge's shift.", "The formation energies and levels are from single points in our DFT code with r²SCAN, at the same k-point, on the structures that VASP relaxed: the perfect cell's and the defect's at a charge of +1, and also as the trapped electron distorts it. The elements' energies are our DFT code's too, as the chemical potentials are. The structures, the spins and the orbitals that decide which states count are VASP's. So are r²SCAN's own gap and band edges above.", "It isn't known whether the defect can turn negative.", "At a charge of +1, it has 3 Ti at 2.05 to 2.15 Å and 1 O at 2.48 Å, where O had 3 Ti at 1.86 to 2.00 Å and 1 O at 2.49 Å. At a charge of 0 the defect has the localised electron. 48% of its orbital is on one Ti, with 9% on another Ti nearby. The first Ti's 5 bonds to O, of 1.86 to 1.99 Å, change by between −0.02 and +0.07 Å, and its bond to F, of 2.05 Å, lengthens by 0.01 Å.", "At a charge of −1 the extra electrons spread widely from each of the search's usual starting structures that settled in PBEsol, whose conduction band lies too low. So four distorted starting structures were relaxed again at a k-point where that band lies 0.29 eV higher. None gave a settled structure with those electrons localised in the gap. A DX centre isn't ruled out.", "These further numbers aren't settled. The distortion that traps the electron costs 0.52 eV, so that its light would peak at 3.27 eV.", "At a charge of 0 the electron is loosely trapped. In our tests such ones came out up to 1.1 eV deeper than in HSE06, so that charge's energy and levels aren't settled.", "These numbers aren't settled, and are only for information. With the Fermi level at the valence-band top, the formation energy came out at 0.32 eV at a charge of 0. A localised carrier's energy is from an orbital of the distorted cell without it, and moves with its band edge from r²SCAN to HSE06. Counted from the valence-band top, the runs put the level (+1/0) at 3.78 eV.", "F₂ and O₂ are taken as no richer than at 1000 K and 1 bar, and all else is at 0 K. With the Fermi level less than 3.46 eV above the valence-band top its energy is below zero, so it would form until it had pushed the Fermi level back.", "Another form of this crystal is 5 meV per atom lower, so this one may be unstable to a distortion that this supercell can't hold."]}, "run_times": {"this_property": ["Our DFT code, r²SCAN single point, 4 runs: from 10 s (24 atoms, 36 k-points) to 33 s (96 atoms, 1 k-point, charged cell) on 4 vCPUs, summing to 1.7 min.", "Our DFT code, HSE06 single point with band energies (24 atoms, 54 k-points, bands at 1 k-point): 77 s on 16 vCPUs (AMD EPYC).", "Our DFT code, r²SCAN single point with band energies, 2 runs (24 atoms, 72 k-points): 15 s (bands at 4 k-points) and 37 s (bands at 14 k-points) on 4 vCPUs.", "Our DFT code, r²SCAN DFPT Γ-point phonons, permittivity and Born charges with their ground state (24 atoms, 72 k-points, further k-points of its own for the field's response): 79 s on 16 vCPUs (AMD EPYC).", "pydefect, finite-size charge corrections, 15 runs: 2 to 3 s each on 4 vCPUs, summing to 39 s.", "Its runs, timed or not, include those on the perfect crystal, and any on an element, but not those behind its hull of competing phases."]}}